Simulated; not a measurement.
{"material": "amorphous AlPO₄ on GaN", "family": "amorphous insulators on GaN and silicon carbide", "design": {"channel": "GaN", "host": "Al", "guest": "P", "share": 0.5, "nitrogen": 0}, "what": "one periodic stack of amorphous AlPO₄ and GaN(0001), with two interfaces", "formula": "Al20Ga120H18N120O89P20", "method": "Quenched from the melt with the learned potential PET-MAD, and partly relaxed in r²SCAN with the channel's inner planes held. The barriers use this stack's line-up, HSE06 edges for the channel, and dielectric-dependent PBE0 edges for the vibrating glass. The channel is two mirrored halves, whose backs are capped with hydrogen and face each other across a gap.", "check_against_measurements": {"summary": "Barriers for holes were compared with 18 photoemission values from three groups, mostly of simple oxides on GaN. A change of insulator within one group's values was 0.63 eV off, against 1.03 eV for predicting no change, but among the metal oxides alone it was hardly better than predicting no change. Barriers for electrons failed the same check (1.6 eV off, no better than no change), and oxynitrides, the interface's own dipole and the other properties are unchecked.", "properties": {"barrier for holes": {"bar": "missed, with an error in a change of 0.63 eV, where 0.5 was allowed and predicting no change gives 1.03", "least_change_taken_as_resolved": "0.65 eV"}}, "failed": {"barrier for electrons": "an error in a change of 1.63 eV, against a bar of 0.50 and 1.60 for predicting no change"}}, "known_limit": "Against 12 measured cases on GaN and SiC, ten of this method's conduction edges were within about 0.8 eV, as often high as low. MgO's was about 3 eV too low, and that of an oxide of Al and Ti 1.5 eV too high. So a change in the barrier for electrons between insulators was no better than predicting none.", "caveats": ["By our own rule, a cell is partly crystallised if its cations' strongest Bragg peak is over half a perfect crystal's. Glassy ones have 0.15 to 0.4 of it, and some lie between.", "The hybrid's gaps of these glasses can miss those of real films by about 2 eV either way. Silica's is 9.9 eV against a measured 8.9 (Afanas'ev and Stesmans, 2000), and MgO's barriers on GaN are 2.3 eV for holes and 0.1 for electrons, against a measured 1.2 and 2.8 (Supardan and colleagues, 2019)."], "against_photoemission": "This very pair wasn't compared. In the check's Al₂O₃ on GaN, the insulator's conduction edge over the channel's valence edge is 0.13 eV above the median of 3 series of measurements (whose values span 0.8 eV), and the barrier for holes is within 0.1 eV of the median of 2 series of measurements (whose values span 0.8 eV). In the check's Al₀.₆₄Ti₀.₃₆O₁.₆₈ on GaN, the insulator's conduction edge over the channel's valence edge is 1.55 eV above one group's measured value, and the barrier for holes is 0.66 eV above one group's measured value. This design may miss by another amount.", "quench_ps": 13.8, "partly_crystallised": false, "strongest_bragg_peak_of_the_cations": 0.142, "barriers_ev": {"electrons": 3.197, "holes": 2.715}, "r2scan_gap_at_one_k_point_ev": 2.109, "largest_force_left_ev_angstrom": 0.096, "structure_from_learned_potential": {"lattice_angstrom": [[9.567, 5.524, 0.0], [-9.567, 5.524, 0.0], [0.0, 0.0, 47.33]], "sites_fractional": [["Ga", 0.998, 0.499, 0.5918], ["Ga", 0.1667, 0.8346, 0.5917], ["Ga", 0.0001, 0.9988, 0.5937], ["Ga", 0.1612, 0.3306, 0.5941], ["Ga", 0.3382, 0.6618, 0.5954], ["Ga", 0.3303, 0.167, 0.59], ["Ga", 0.4996, 0.5001, 0.5921], ["Ga", 0.6677, 0.8396, 0.5915], ["Ga", 0.4944, 1.0, 0.59], ["Ga", 0.6692, 0.3358, 0.5923], ["Ga", 0.8345, 0.668, 0.5914], ["Ga", 0.8314, 0.1649, 0.5943], ["N", 0.1714, 0.6661, 0.5813], ["N", 0.3294, 0.9999, 0.5766], ["N", 0.1632, 0.1665, 0.579], ["N", 0.3308, 0.4964, 0.5794], ["N", 0.4956, 0.8314, 0.5792], ["N", 0.5015, 0.3344, 0.5795], ["N", 0.6667, 0.6705, 0.5798], ["N", 0.8346, 0.0031, 0.579], ["N", 0.6662, 0.1668, 0.5798], ["N", 0.8329, 0.5008, 0.5774], ["N", 0.0005, 0.8321, 0.5786], ["N", 0.994, 0.3309, 0.5795], ["Ga", 0.1681, 0.6667, 0.5388], ["Ga", 0.3325, 0.9998, 0.5366], ["Ga", 0.1654, 0.1667, 0.5381], ["Ga", 0.3323, 0.4994, 0.5384], ["Ga", 0.4986, 0.8321, 0.538], ["Ga", 0.5007, 0.3337, 0.5379], ["Ga", 0.6669, 0.6673, 0.5381], ["Ga", 0.8341, 0.0011, 0.5381], ["Ga", 0.6677, 0.1673, 0.5382], ["Ga", 0.8335, 0.5001, 0.5373], ["Ga", 0.0003, 0.8336, 0.5378], ["Ga", 0.9989, 0.3324, 0.5384], ["N", 0.0, 0.5, 0.5244], ["N", 0.1667, 0.8333, 0.5244], ["N", 0.0, 0.0, 0.5244], ["N", 0.1667, 0.3333, 0.5244], ["N", 0.3333, 0.6667, 0.5244], ["N", 0.3333, 0.1667, 0.5244], ["N", 0.5, 0.5, 0.5244], ["N", 0.6667, 0.8333, 0.5244], ["N", 0.5, 0.0, 0.5244], ["N", 0.6667, 0.3333, 0.5244], ["N", 0.8333, 0.6667, 0.5244], ["N", 0.8333, 0.1667, 0.5244], ["Ga", 0.0, 0.5, 0.4831], ["Ga", 0.1667, 0.8333, 0.4831], ["Ga", 0.0, 0.0, 0.4831], ["Ga", 0.1667, 0.3333, 0.4831], ["Ga", 0.3333, 0.6667, 0.4831], ["Ga", 0.3333, 0.1667, 0.4831], ["Ga", 0.5, 0.5, 0.4831], ["Ga", 0.6667, 0.8333, 0.4831], ["Ga", 0.5, 0.0, 0.4831], ["Ga", 0.6667, 0.3333, 0.4831], ["Ga", 0.8333, 0.6667, 0.4831], ["Ga", 0.8333, 0.1667, 0.4831], ["N", 0.1667, 0.6667, 0.4695], ["N", 0.3333, 1.0, 0.4695], ["N", 0.1667, 0.1667, 0.4695], ["N", 0.3333, 0.5, 0.4695], ["N", 0.5, 0.8333, 0.4695], ["N", 0.5, 0.3333, 0.4695], ["N", 0.6667, 0.6667, 0.4695], ["N", 0.8333, 1.0, 0.4695], ["N", 0.6667, 0.1667, 0.4695], ["N", 0.8333, 0.5, 0.4695], ["N", 0.0, 0.8333, 0.4695], ["N", 1.0, 0.3333, 0.4695], ["Ga", 0.1667, 0.6667, 0.4282], ["Ga", 0.3333, 1.0, 0.4282], ["Ga", 0.1667, 0.1667, 0.4282], ["Ga", 0.3333, 0.5, 0.4282], ["Ga", 0.5, 0.8333, 0.4282], ["Ga", 0.5, 0.3333, 0.4282], ["Ga", 0.6667, 0.6667, 0.4282], ["Ga", 0.8333, 1.0, 0.4282], ["Ga", 0.6667, 0.1667, 0.4282], ["Ga", 0.8333, 0.5, 0.4282], ["Ga", 0.0, 0.8333, 0.4282], ["Ga", 1.0, 0.3333, 0.4282], ["N", 0.0, 0.5, 0.4147], ["N", 0.1667, 0.8333, 0.4147], ["N", 0.0, 0.0, 0.4147], ["N", 0.1667, 0.3333, 0.4147], ["N", 0.3333, 0.6667, 0.4147], ["N", 0.3333, 0.1667, 0.4147], ["N", 0.5, 0.5, 0.4147], ["N", 0.6667, 0.8333, 0.4147], ["N", 0.5, 0.0, 0.4147], ["N", 0.6667, 0.3333, 0.4147], ["N", 0.8333, 0.6667, 0.4147], ["N", 0.8333, 0.1667, 0.4147], ["Ga", 0.0, 0.5, 0.3733], ["Ga", 0.1667, 0.8333, 0.3733], ["Ga", 0.0, 0.0, 0.3733], ["Ga", 0.1667, 0.3333, 0.3733], ["Ga", 0.3333, 0.6667, 0.3733], ["Ga", 0.3333, 0.1667, 0.3733], ["Ga", 0.5, 0.5, 0.3733], ["Ga", 0.6667, 0.8333, 0.3733], ["Ga", 0.5, 0.0, 0.3733], ["Ga", 0.6667, 0.3333, 0.3733], ["Ga", 0.8333, 0.6667, 0.3733], ["Ga", 0.8333, 0.1667, 0.3733], ["N", 0.1667, 0.6667, 0.3598], ["N", 0.3333, 1.0, 0.3598], ["N", 0.1667, 0.1667, 0.3598], ["N", 0.3333, 0.5, 0.3598], ["N", 0.5, 0.8333, 0.3598], ["N", 0.5, 0.3333, 0.3598], ["N", 0.6667, 0.6667, 0.3598], ["N", 0.8333, 1.0, 0.3598], ["N", 0.6667, 0.1667, 0.3598], ["N", 0.8333, 0.5, 0.3598], ["N", 0.0, 0.8333, 0.3598], ["N", 1.0, 0.3333, 0.3598], ["H", 0.3333, 1.0, 0.3382], ["H", 0.1667, 0.1667, 0.3382], ["H", 0.3333, 0.5, 0.3382], ["H", 0.5, 0.8333, 0.3382], ["H", 0.6667, 0.6667, 0.3382], ["H", 0.6667, 0.1667, 0.3382], ["H", 0.8333, 0.5, 0.3382], ["H", 0.0, 0.8333, 0.3382], ["H", 1.0, 0.3333, 0.3382], ["Ga", 0.0018, 0.5066, 1.0], ["Ga", 0.1637, 0.8338, 0.9984], ["Ga", 0.9988, 0.998, 0.005], ["Ga", 0.1611, 0.33, 0.9983], ["Ga", 0.3357, 0.6701, 0.0001], ["Ga", 0.3321, 0.1668, 1.0], ["Ga", 0.501, 0.4982, 0.9995], ["Ga", 0.6631, 0.835, 0.0004], ["Ga", 0.4997, 0.9988, 0.0021], ["Ga", 0.6683, 0.3335, 0.9992], ["Ga", 0.8294, 0.6633, 0.0021], ["Ga", 0.8369, 0.175, 0.999], ["N", 0.1698, 0.6714, 0.013], ["N", 0.3307, 0.9998, 0.0129], ["N", 0.1674, 0.1692, 0.0144], ["N", 0.3317, 0.4981, 0.0116], ["N", 0.499, 0.8329, 0.0156], ["N", 0.5005, 0.3312, 0.0135], ["N", 0.6625, 0.6677, 0.0135], ["N", 0.8312, 0.0036, 0.013], ["N", 0.6672, 0.1673, 0.0132], ["N", 0.832, 0.4971, 0.0149], ["N", 0.998, 0.8284, 0.0152], ["N", 0.0042, 0.3399, 0.0138], ["Ga", 0.1671, 0.6674, 0.0544], ["Ga", 0.3323, 0.9997, 0.0545], ["Ga", 0.1681, 0.1685, 0.0552], ["Ga", 0.333, 0.4995, 0.0539], ["Ga", 0.4997, 0.8328, 0.0557], ["Ga", 0.5007, 0.333, 0.0546], ["Ga", 0.6658, 0.6667, 0.0548], ["Ga", 0.832, 0.0008, 0.0548], ["Ga", 0.6674, 0.1676, 0.0546], ["Ga", 0.8332, 0.4989, 0.0552], ["Ga", 0.0002, 0.8316, 0.0556], ["Ga", 0.0012, 0.3346, 0.0546], ["N", 0.0, 0.5, 0.0684], ["N", 0.1667, 0.8333, 0.0684], ["N", 0.0, 0.0, 0.0684], ["N", 0.1667, 0.3333, 0.0684], ["N", 0.3333, 0.6667, 0.0684], ["N", 0.3333, 0.1667, 0.0684], ["N", 0.5, 0.5, 0.0684], ["N", 0.6667, 0.8333, 0.0684], ["N", 0.5, 0.0, 0.0684], ["N", 0.6667, 0.3333, 0.0684], ["N", 0.8333, 0.6667, 0.0684], ["N", 0.8333, 0.1667, 0.0684], ["Ga", 0.0, 0.5, 0.1097], ["Ga", 0.1667, 0.8333, 0.1097], ["Ga", 0.0, 0.0, 0.1097], ["Ga", 0.1667, 0.3333, 0.1097], ["Ga", 0.3333, 0.6667, 0.1097], ["Ga", 0.3333, 0.1667, 0.1097], ["Ga", 0.5, 0.5, 0.1097], ["Ga", 0.6667, 0.8333, 0.1097], ["Ga", 0.5, 0.0, 0.1097], ["Ga", 0.6667, 0.3333, 0.1097], ["Ga", 0.8333, 0.6667, 0.1097], ["Ga", 0.8333, 0.1667, 0.1097], ["N", 0.1667, 0.6667, 0.1233], ["N", 0.3333, 1.0, 0.1233], ["N", 0.1667, 0.1667, 0.1233], ["N", 0.3333, 0.5, 0.1233], ["N", 0.5, 0.8333, 0.1233], ["N", 0.5, 0.3333, 0.1233], ["N", 0.6667, 0.6667, 0.1233], ["N", 0.8333, 1.0, 0.1233], ["N", 0.6667, 0.1667, 0.1233], ["N", 0.8333, 0.5, 0.1233], ["N", 0.0, 0.8333, 0.1233], ["N", 1.0, 0.3333, 0.1233], ["Ga", 0.1667, 0.6667, 0.1646], ["Ga", 0.3333, 1.0, 0.1646], ["Ga", 0.1667, 0.1667, 0.1646], ["Ga", 0.3333, 0.5, 0.1646], ["Ga", 0.5, 0.8333, 0.1646], ["Ga", 0.5, 0.3333, 0.1646], ["Ga", 0.6667, 0.6667, 0.1646], ["Ga", 0.8333, 1.0, 0.1646], ["Ga", 0.6667, 0.1667, 0.1646], ["Ga", 0.8333, 0.5, 0.1646], ["Ga", 0.0, 0.8333, 0.1646], ["Ga", 1.0, 0.3333, 0.1646], ["N", 0.0, 0.5, 0.1781], ["N", 0.1667, 0.8333, 0.1781], ["N", 0.0, 0.0, 0.1781], ["N", 0.1667, 0.3333, 0.1781], ["N", 0.3333, 0.6667, 0.1781], ["N", 0.3333, 0.1667, 0.1781], ["N", 0.5, 0.5, 0.1781], ["N", 0.6667, 0.8333, 0.1781], ["N", 0.5, 0.0, 0.1781], ["N", 0.6667, 0.3333, 0.1781], ["N", 0.8333, 0.6667, 0.1781], ["N", 0.8333, 0.1667, 0.1781], ["Ga", 0.0, 0.5, 0.2195], ["Ga", 0.1667, 0.8333, 0.2195], ["Ga", 0.0, 0.0, 0.2195], ["Ga", 0.1667, 0.3333, 0.2195], ["Ga", 0.3333, 0.6667, 0.2195], ["Ga", 0.3333, 0.1667, 0.2195], ["Ga", 0.5, 0.5, 0.2195], ["Ga", 0.6667, 0.8333, 0.2195], ["Ga", 0.5, 0.0, 0.2195], ["Ga", 0.6667, 0.3333, 0.2195], ["Ga", 0.8333, 0.6667, 0.2195], ["Ga", 0.8333, 0.1667, 0.2195], ["N", 0.1667, 0.6667, 0.233], ["N", 0.3333, 1.0, 0.233], ["N", 0.1667, 0.1667, 0.233], ["N", 0.3333, 0.5, 0.233], ["N", 0.5, 0.8333, 0.233], ["N", 0.5, 0.3333, 0.233], ["N", 0.6667, 0.6667, 0.233], ["N", 0.8333, 1.0, 0.233], ["N", 0.6667, 0.1667, 0.233], ["N", 0.8333, 0.5, 0.233], ["N", 0.0, 0.8333, 0.233], ["N", 1.0, 0.3333, 0.233], ["H", 0.3333, 1.0, 0.2546], ["H", 0.1667, 0.1667, 0.2546], ["H", 0.3333, 0.5, 0.2546], ["H", 0.5, 0.8333, 0.2546], ["H", 0.6667, 0.6667, 0.2546], ["H", 0.6667, 0.1667, 0.2546], ["H", 0.8333, 0.5, 0.2546], ["H", 0.0, 0.8333, 0.2546], ["H", 1.0, 0.3333, 0.2546], ["P", 0.5657, 0.6696, 0.8388], ["O", 0.2062, 0.3712, 0.7332], ["O", 0.3334, 0.805, 0.6989], ["Al", 0.006, 0.34, 0.883], ["O", 0.8611, 0.2875, 0.7838], ["O", 0.5949, 0.9874, 0.6699], ["O", 0.4146, 0.1327, 0.8356], ["O", 0.461, 0.0173, 0.6278], ["O", 0.8388, 0.7115, 0.8743], ["P", 0.1148, 0.4238, 0.7206], ["O", 0.3011, 0.7812, 0.8767], ["O", 0.7105, 0.2973, 0.7445], ["P", 0.6614, 0.6257, 0.7365], ["P", 0.1228, 0.9712, 0.7747], ["P", 0.7063, 0.9942, 0.6499], ["P", 0.3524, 0.2153, 0.8502], ["O", 0.3406, 0.3682, 0.9114], ["O", 0.833, 0.6342, 0.6298], ["O", 0.9843, 0.8326, 0.7749], ["Al", 0.3277, 0.3266, 0.9459], ["Al", 0.363, 0.3548, 0.743], ["O", 0.121, 0.0377, 0.9204], ["P", 0.5437, 0.1891, 0.74], ["O", 0.4854, 0.7528, 0.8293], ["O", 0.3207, 0.1663, 0.9602], ["O", 0.8373, 0.4805, 0.8619], ["O", 0.5393, 0.1094, 0.7137], ["O", 0.6785, 0.9435, 0.7976], ["O", 0.3194, 0.1409, 0.6289], ["O", 0.8746, 0.2382, 0.9624], ["O", 0.0684, 0.7047, 0.7062], ["O", 0.0995, 0.2992, 0.8028], ["O", 0.5018, 0.5049, 0.631], ["Al", 0.2524, 0.006, 0.9395], ["O", 0.418, 0.8108, 0.7829], ["O", 0.7482, 0.5831, 0.7173], ["O", 0.5627, 0.5767, 0.8165], ["O", 0.0924, 0.7052, 0.9082], ["O", 0.9405, 0.9664, 0.8697], ["Al", 0.9786, 0.9871, 0.665], ["O", 0.4803, 0.9713, 0.8201], ["O", 0.8438, 0.5218, 0.9224], ["O", 0.0996, 0.1456, 0.6781], ["O", 0.6321, 0.8432, 0.9618], ["O", 0.0785, 0.3859, 0.6903], ["O", 0.9665, 0.3714, 0.7365], ["O", 0.8962, 0.5221, 0.7649], ["Al", 0.9506, 0.3113, 0.8178], ["O", 0.7943, 0.1323, 0.6346], ["P", 0.5469, 0.1049, 0.8402], ["Al", 0.7868, 0.5532, 0.8902], ["O", 0.6259, 0.5015, 0.9077], ["Al", 0.9845, 0.6822, 0.9415], ["O", 0.7123, 0.8265, 0.8977], ["O", 0.4998, 0.4583, 0.9609], ["O", 0.9936, 0.4884, 0.8216], ["O", 0.0999, 0.0751, 0.7967], ["O", 0.9669, 0.9571, 0.6299], ["P", 0.2074, 0.734, 0.7183], ["O", 0.3763, 0.6432, 0.6343], ["O", 0.9222, 0.8079, 0.9278], ["O", 0.811, 0.6359, 0.9645], ["P", 0.4995, 0.8433, 0.951], ["P", 0.838, 0.5046, 0.6407], ["O", 0.7066, 0.3686, 0.6312], ["O", 0.2303, 0.9481, 0.7913], ["Al", 0.0849, 0.0992, 0.887], ["O", 0.3424, 0.0222, 0.6713], ["O", 0.892, 0.811, 0.6832], ["O", 0.7148, 0.6348, 0.7665], ["Al", 0.3508, 0.9189, 0.7733], ["P", 0.1927, 0.2375, 0.7998], ["Al", 0.8579, 0.3835, 0.9438], ["P", 0.4414, 0.5698, 0.6514], ["O", 0.3691, 0.7062, 0.9615], ["O", 0.5035, 0.5217, 0.7356], ["O", 0.0211, 0.9814, 0.9677], ["O", 0.9013, 0.0374, 0.9312], ["O", 0.9968, 0.5365, 0.9617], ["O", 0.6897, 0.3497, 0.9598], ["O", 0.1942, 0.5867, 0.7264], ["P", 0.5323, 0.8705, 0.806], ["O", 0.4949, 0.9712, 0.9637], ["O", 0.677, 0.2221, 0.8295], ["O", 0.684, 0.7646, 0.724], ["O", 0.9438, 0.2583, 0.8513], ["O", 0.4935, 0.6014, 0.8668], ["O", 0.7971, 0.9646, 0.6722], ["Al", 0.8978, 0.6615, 0.6948], ["O", 0.846, 0.5172, 0.6729], ["O", 0.1268, 0.3238, 0.6306], ["O", 0.3591, 0.013, 0.9137], ["O", 0.335, 0.4555, 0.6711], ["Al", 0.673, 0.4951, 0.9447], ["O", 0.6465, 0.8722, 0.6294], ["P", 0.9744, 0.9552, 0.9373], ["O", 0.2304, 0.1183, 0.8681], ["Al", 0.4735, 0.4654, 0.8892], ["O", 0.491, 0.0896, 0.7649], ["O", 0.2858, 0.2683, 0.8269], ["O", 0.1598, 0.3057, 0.9584], ["Al", 0.1583, 0.3122, 0.6654], ["O", 0.4686, 0.3419, 0.8636], ["O", 0.9713, 0.5066, 0.6303], ["Al", 0.4555, 0.979, 0.6881], ["P", 0.3279, 0.0138, 0.6392], ["O", 0.1978, 0.8746, 0.6306], ["O", 0.1502, 0.8399, 0.9588], ["O", 0.1686, 0.0434, 0.7473], ["Al", 0.8671, 0.6567, 0.7824], ["O", 0.0726, 0.2402, 0.8993], ["O", 0.497, 0.8548, 0.9193], ["O", 0.5401, 0.0511, 0.8698], ["O", 0.5632, 0.6747, 0.6706], ["Al", 0.7191, 0.7894, 0.6875], ["P", 0.8011, 0.8289, 0.8747], ["Al", 0.4271, 0.9288, 0.8959], ["O", 0.124, 0.5249, 0.8801], ["Al", 0.99, 0.2286, 0.935], ["O", 0.2388, 0.815, 0.7455], ["P", 0.9407, 0.5685, 0.8387], ["P", 0.1498, 0.6733, 0.882], ["O", 0.4693, 0.2718, 0.7364], ["P", 0.8591, 0.3722, 0.7594], ["O", 0.718, 0.7985, 0.8447], ["O", 0.302, 0.3011, 0.777], ["O", 0.9182, 0.3237, 0.9152], ["O", 0.8821, 0.6332, 0.8183], ["O", 0.0719, 0.6915, 0.8542]]}, "structure_after_r2scan": {"lattice_angstrom": [[9.567, 5.524, 0.0], [-9.567, 5.524, 0.0], [0.0, 0.0, 47.33]], "sites_fractional": [["Ga", 0.9996, 0.4991, 0.5918], ["Ga", 0.1681, 0.8345, 0.5919], ["Ga", 0.0005, 0.9981, 0.5937], ["Ga", 0.1623, 0.3301, 0.5941], ["Ga", 0.3395, 0.6614, 0.5955], ["Ga", 0.3313, 0.1669, 0.5902], ["Ga", 0.5003, 0.4998, 0.5922], ["Ga", 0.6686, 0.8391, 0.5915], ["Ga", 0.4956, 1.0, 0.59], ["Ga", 0.6705, 0.3357, 0.5925], ["Ga", 0.8355, 0.6678, 0.5915], ["Ga", 0.8325, 0.1644, 0.5943], ["N", 0.173, 0.6663, 0.5814], ["N", 0.3306, 0.0001, 0.5767], ["N", 0.1642, 0.1659, 0.5791], ["N", 0.3318, 0.4962, 0.5794], ["N", 0.4966, 0.8312, 0.5794], ["N", 0.5027, 0.3342, 0.5797], ["N", 0.6677, 0.6701, 0.5799], ["N", 0.8353, 0.0028, 0.579], ["N", 0.6675, 0.1669, 0.5799], ["N", 0.834, 0.5007, 0.5775], ["N", 0.0017, 0.8317, 0.5787], ["N", 0.9949, 0.3306, 0.5796], ["Ga", 0.1682, 0.6668, 0.5388], ["Ga", 0.3325, 0.9998, 0.5366], ["Ga", 0.1654, 0.1666, 0.5382], ["Ga", 0.3323, 0.4993, 0.5384], ["Ga", 0.4986, 0.8321, 0.538], ["Ga", 0.5008, 0.3337, 0.538], ["Ga", 0.667, 0.6673, 0.5381], ["Ga", 0.8342, 0.0012, 0.5381], ["Ga", 0.6678, 0.1673, 0.5382], ["Ga", 0.8335, 0.5001, 0.5373], ["Ga", 0.0004, 0.8336, 0.5379], ["Ga", 0.9989, 0.3324, 0.5384], ["N", 0.0, 0.5, 0.5244], ["N", 0.1667, 0.8333, 0.5244], ["N", 0.0, 0.0, 0.5244], ["N", 0.1667, 0.3333, 0.5244], ["N", 0.3333, 0.6667, 0.5244], ["N", 0.3333, 0.1667, 0.5244], ["N", 0.5, 0.5, 0.5244], ["N", 0.6667, 0.8333, 0.5244], ["N", 0.5, 0.0, 0.5244], ["N", 0.6667, 0.3333, 0.5244], ["N", 0.8333, 0.6667, 0.5244], ["N", 0.8333, 0.1667, 0.5244], ["Ga", 0.0, 0.5, 0.4831], ["Ga", 0.1667, 0.8333, 0.4831], ["Ga", 0.0, 0.0, 0.4831], ["Ga", 0.1667, 0.3333, 0.4831], ["Ga", 0.3333, 0.6667, 0.4831], ["Ga", 0.3333, 0.1667, 0.4831], ["Ga", 0.5, 0.5, 0.4831], ["Ga", 0.6667, 0.8333, 0.4831], ["Ga", 0.5, 0.0, 0.4831], ["Ga", 0.6667, 0.3333, 0.4831], ["Ga", 0.8333, 0.6667, 0.4831], ["Ga", 0.8333, 0.1667, 0.4831], ["N", 0.1667, 0.6667, 0.4695], ["N", 0.3333, 1.0, 0.4695], ["N", 0.1667, 0.1667, 0.4695], ["N", 0.3333, 0.5, 0.4695], ["N", 0.5, 0.8333, 0.4695], ["N", 0.5, 0.3333, 0.4695], ["N", 0.6667, 0.6667, 0.4695], ["N", 0.8333, 1.0, 0.4695], ["N", 0.6667, 0.1667, 0.4695], ["N", 0.8333, 0.5, 0.4695], ["N", 0.0, 0.8333, 0.4695], ["N", 1.0, 0.3333, 0.4695], ["Ga", 0.1667, 0.6667, 0.4282], ["Ga", 0.3333, 1.0, 0.4282], ["Ga", 0.1667, 0.1667, 0.4282], ["Ga", 0.3333, 0.5, 0.4282], ["Ga", 0.5, 0.8333, 0.4282], ["Ga", 0.5, 0.3333, 0.4282], ["Ga", 0.6667, 0.6667, 0.4282], ["Ga", 0.8333, 1.0, 0.4282], ["Ga", 0.6667, 0.1667, 0.4282], ["Ga", 0.8333, 0.5, 0.4282], ["Ga", 0.0, 0.8333, 0.4282], ["Ga", 1.0, 0.3333, 0.4282], ["N", 0.0, 0.5, 0.4147], ["N", 0.1667, 0.8333, 0.4147], ["N", 0.0, 0.0, 0.4147], ["N", 0.1667, 0.3333, 0.4147], ["N", 0.3333, 0.6667, 0.4147], ["N", 0.3333, 0.1667, 0.4147], ["N", 0.5, 0.5, 0.4147], ["N", 0.6667, 0.8333, 0.4147], ["N", 0.5, 0.0, 0.4147], ["N", 0.6667, 0.3333, 0.4147], ["N", 0.8333, 0.6667, 0.4147], ["N", 0.8333, 0.1667, 0.4147], ["Ga", 0.0, 0.5, 0.3733], ["Ga", 0.1667, 0.8333, 0.3733], ["Ga", 0.0, 0.0, 0.3733], ["Ga", 0.1667, 0.3333, 0.3733], ["Ga", 0.3333, 0.6667, 0.3733], ["Ga", 0.3333, 0.1667, 0.3733], ["Ga", 0.5, 0.5, 0.3733], ["Ga", 0.6667, 0.8333, 0.3733], ["Ga", 0.5, 0.0, 0.3733], ["Ga", 0.6667, 0.3333, 0.3733], ["Ga", 0.8333, 0.6667, 0.3733], ["Ga", 0.8333, 0.1667, 0.3733], ["N", 0.1667, 0.6667, 0.3598], ["N", 0.3333, 1.0, 0.3598], ["N", 0.1667, 0.1667, 0.3598], ["N", 0.3333, 0.5, 0.3598], ["N", 0.5, 0.8333, 0.3598], ["N", 0.5, 0.3333, 0.3598], ["N", 0.6667, 0.6667, 0.3598], ["N", 0.8333, 1.0, 0.3598], ["N", 0.6667, 0.1667, 0.3598], ["N", 0.8333, 0.5, 0.3598], ["N", 0.0, 0.8333, 0.3598], ["N", 1.0, 0.3333, 0.3598], ["H", 0.3333, 1.0, 0.3382], ["H", 0.1667, 0.1667, 0.3382], ["H", 0.3333, 0.5, 0.3382], ["H", 0.5, 0.8333, 0.3382], ["H", 0.6667, 0.6667, 0.3382], ["H", 0.6667, 0.1667, 0.3382], ["H", 0.8333, 0.5, 0.3382], ["H", 0.0, 0.8333, 0.3382], ["H", 1.0, 0.3333, 0.3382], ["Ga", 0.0024, 0.5066, 1.0], ["Ga", 0.1645, 0.8339, 0.9985], ["Ga", 0.9994, 0.9978, 0.0049], ["Ga", 0.1619, 0.3301, 0.9984], ["Ga", 0.3365, 0.6703, 0.0001], ["Ga", 0.3332, 0.1672, 0.0001], ["Ga", 0.502, 0.4985, 0.9994], ["Ga", 0.6639, 0.8354, 0.0005], ["Ga", 0.5006, 0.999, 0.0022], ["Ga", 0.6692, 0.3337, 0.9991], ["Ga", 0.8302, 0.6632, 0.0019], ["Ga", 0.8379, 0.1755, 0.999], ["N", 0.1706, 0.6715, 0.013], ["N", 0.3316, 0.0, 0.0128], ["N", 0.168, 0.169, 0.0143], ["N", 0.3329, 0.4985, 0.0115], ["N", 0.4997, 0.8331, 0.0156], ["N", 0.5018, 0.3318, 0.0134], ["N", 0.6635, 0.668, 0.0134], ["N", 0.8322, 0.004, 0.0129], ["N", 0.6681, 0.1676, 0.0131], ["N", 0.8328, 0.4973, 0.0149], ["N", 0.9986, 0.8284, 0.015], ["N", 0.0051, 0.3402, 0.0137], ["Ga", 0.1671, 0.6675, 0.0543], ["Ga", 0.3323, 0.9997, 0.0545], ["Ga", 0.1682, 0.1686, 0.0552], ["Ga", 0.3329, 0.4995, 0.0538], ["Ga", 0.4997, 0.8329, 0.0557], ["Ga", 0.5008, 0.333, 0.0545], ["Ga", 0.6659, 0.6667, 0.0547], ["Ga", 0.832, 0.0008, 0.0548], ["Ga", 0.6674, 0.1676, 0.0545], ["Ga", 0.8332, 0.4989, 0.0551], ["Ga", 0.0002, 0.8314, 0.0555], ["Ga", 0.0013, 0.3348, 0.0546], ["N", 0.0, 0.5, 0.0684], ["N", 0.1667, 0.8333, 0.0684], ["N", 0.0, 0.0, 0.0684], ["N", 0.1667, 0.3333, 0.0684], ["N", 0.3333, 0.6667, 0.0684], ["N", 0.3333, 0.1667, 0.0684], ["N", 0.5, 0.5, 0.0684], ["N", 0.6667, 0.8333, 0.0684], ["N", 0.5, 0.0, 0.0684], ["N", 0.6667, 0.3333, 0.0684], ["N", 0.8333, 0.6667, 0.0684], ["N", 0.8333, 0.1667, 0.0684], ["Ga", 0.0, 0.5, 0.1097], ["Ga", 0.1667, 0.8333, 0.1097], ["Ga", 0.0, 0.0, 0.1097], ["Ga", 0.1667, 0.3333, 0.1097], ["Ga", 0.3333, 0.6667, 0.1097], ["Ga", 0.3333, 0.1667, 0.1097], ["Ga", 0.5, 0.5, 0.1097], ["Ga", 0.6667, 0.8333, 0.1097], ["Ga", 0.5, 0.0, 0.1097], ["Ga", 0.6667, 0.3333, 0.1097], ["Ga", 0.8333, 0.6667, 0.1097], ["Ga", 0.8333, 0.1667, 0.1097], ["N", 0.1667, 0.6667, 0.1233], ["N", 0.3333, 1.0, 0.1233], ["N", 0.1667, 0.1667, 0.1233], ["N", 0.3333, 0.5, 0.1233], ["N", 0.5, 0.8333, 0.1233], ["N", 0.5, 0.3333, 0.1233], ["N", 0.6667, 0.6667, 0.1233], ["N", 0.8333, 1.0, 0.1233], ["N", 0.6667, 0.1667, 0.1233], ["N", 0.8333, 0.5, 0.1233], ["N", 0.0, 0.8333, 0.1233], ["N", 1.0, 0.3333, 0.1233], ["Ga", 0.1667, 0.6667, 0.1646], ["Ga", 0.3333, 1.0, 0.1646], ["Ga", 0.1667, 0.1667, 0.1646], ["Ga", 0.3333, 0.5, 0.1646], ["Ga", 0.5, 0.8333, 0.1646], ["Ga", 0.5, 0.3333, 0.1646], ["Ga", 0.6667, 0.6667, 0.1646], ["Ga", 0.8333, 1.0, 0.1646], ["Ga", 0.6667, 0.1667, 0.1646], ["Ga", 0.8333, 0.5, 0.1646], ["Ga", 0.0, 0.8333, 0.1646], ["Ga", 1.0, 0.3333, 0.1646], ["N", 0.0, 0.5, 0.1781], ["N", 0.1667, 0.8333, 0.1781], ["N", 0.0, 0.0, 0.1781], ["N", 0.1667, 0.3333, 0.1781], ["N", 0.3333, 0.6667, 0.1781], ["N", 0.3333, 0.1667, 0.1781], ["N", 0.5, 0.5, 0.1781], ["N", 0.6667, 0.8333, 0.1781], ["N", 0.5, 0.0, 0.1781], ["N", 0.6667, 0.3333, 0.1781], ["N", 0.8333, 0.6667, 0.1781], ["N", 0.8333, 0.1667, 0.1781], ["Ga", 0.0, 0.5, 0.2195], ["Ga", 0.1667, 0.8333, 0.2195], ["Ga", 0.0, 0.0, 0.2195], ["Ga", 0.1667, 0.3333, 0.2195], ["Ga", 0.3333, 0.6667, 0.2195], ["Ga", 0.3333, 0.1667, 0.2195], ["Ga", 0.5, 0.5, 0.2195], ["Ga", 0.6667, 0.8333, 0.2195], ["Ga", 0.5, 0.0, 0.2195], ["Ga", 0.6667, 0.3333, 0.2195], ["Ga", 0.8333, 0.6667, 0.2195], ["Ga", 0.8333, 0.1667, 0.2195], ["N", 0.1667, 0.6667, 0.233], ["N", 0.3333, 1.0, 0.233], ["N", 0.1667, 0.1667, 0.233], ["N", 0.3333, 0.5, 0.233], ["N", 0.5, 0.8333, 0.233], ["N", 0.5, 0.3333, 0.233], ["N", 0.6667, 0.6667, 0.233], ["N", 0.8333, 1.0, 0.233], ["N", 0.6667, 0.1667, 0.233], ["N", 0.8333, 0.5, 0.233], ["N", 0.0, 0.8333, 0.233], ["N", 1.0, 0.3333, 0.233], ["H", 0.3333, 1.0, 0.2546], ["H", 0.1667, 0.1667, 0.2546], ["H", 0.3333, 0.5, 0.2546], ["H", 0.5, 0.8333, 0.2546], ["H", 0.6667, 0.6667, 0.2546], ["H", 0.6667, 0.1667, 0.2546], ["H", 0.8333, 0.5, 0.2546], ["H", 0.0, 0.8333, 0.2546], ["H", 1.0, 0.3333, 0.2546], ["P", 0.5694, 0.6696, 0.8389], ["O", 0.2105, 0.3708, 0.7332], ["O", 0.3372, 0.8047, 0.6989], ["Al", 0.0088, 0.3399, 0.8829], ["O", 0.8656, 0.2879, 0.7839], ["O", 0.5974, 0.9867, 0.67], ["O", 0.4163, 0.132, 0.8358], ["O", 0.4632, 0.0172, 0.6278], ["O", 0.8414, 0.7115, 0.8743], ["P", 0.1187, 0.4227, 0.7206], ["O", 0.3034, 0.7815, 0.8769], ["O", 0.7149, 0.2969, 0.7447], ["P", 0.6661, 0.626, 0.7365], ["P", 0.1292, 0.9714, 0.7746], ["P", 0.7082, 0.9932, 0.65], ["P", 0.3544, 0.2148, 0.8503], ["O", 0.3429, 0.3677, 0.9113], ["O", 0.8352, 0.6342, 0.6299], ["O", 0.9907, 0.8331, 0.7745], ["Al", 0.3293, 0.3263, 0.9458], ["Al", 0.3681, 0.3554, 0.7431], ["O", 0.1227, 0.0376, 0.9205], ["P", 0.5481, 0.1886, 0.7402], ["O", 0.4892, 0.7526, 0.8293], ["O", 0.3217, 0.1664, 0.9603], ["O", 0.8401, 0.4811, 0.8617], ["O", 0.543, 0.1089, 0.7138], ["O", 0.6839, 0.945, 0.7984], ["O", 0.3215, 0.1404, 0.6291], ["O", 0.8765, 0.2383, 0.9624], ["O", 0.0725, 0.7042, 0.7063], ["O", 0.1031, 0.2987, 0.8027], ["O", 0.5032, 0.5041, 0.6311], ["Al", 0.2536, 0.0058, 0.9397], ["O", 0.4246, 0.8116, 0.783], ["O", 0.7525, 0.5835, 0.7172], ["O", 0.5674, 0.5771, 0.8166], ["O", 0.0936, 0.7045, 0.908], ["O", 0.9428, 0.9665, 0.8699], ["Al", 0.9805, 0.9862, 0.665], ["O", 0.4832, 0.9709, 0.8203], ["O", 0.8452, 0.5214, 0.9223], ["O", 0.1019, 0.1445, 0.678], ["O", 0.6332, 0.8437, 0.9619], ["O", 0.0819, 0.3844, 0.6904], ["O", 0.971, 0.3709, 0.7366], ["O", 0.9013, 0.5224, 0.7648], ["Al", 0.9546, 0.3111, 0.8179], ["O", 0.7961, 0.1312, 0.6347], ["P", 0.5486, 0.1043, 0.8405], ["Al", 0.7893, 0.5532, 0.8901], ["O", 0.6283, 0.5009, 0.9075], ["Al", 0.9857, 0.6819, 0.9414], ["O", 0.7143, 0.8259, 0.8978], ["O", 0.5012, 0.4581, 0.9607], ["O", 0.9976, 0.4882, 0.8216], ["O", 0.1049, 0.075, 0.7964], ["O", 0.9677, 0.9564, 0.6299], ["P", 0.2116, 0.7332, 0.7184], ["O", 0.3781, 0.6426, 0.6345], ["O", 0.9237, 0.8081, 0.9277], ["O", 0.8123, 0.6355, 0.9642], ["P", 0.5007, 0.8436, 0.9511], ["P", 0.8403, 0.5047, 0.6408], ["O", 0.7085, 0.3689, 0.6314], ["O", 0.2357, 0.9475, 0.7914], ["Al", 0.0871, 0.0993, 0.8872], ["O", 0.3449, 0.0215, 0.6714], ["O", 0.895, 0.8104, 0.6831], ["O", 0.7206, 0.636, 0.7664], ["Al", 0.3561, 0.9183, 0.7733], ["P", 0.1966, 0.2375, 0.7996], ["Al", 0.8592, 0.3828, 0.9437], ["P", 0.4434, 0.5691, 0.6516], ["O", 0.3705, 0.7063, 0.9614], ["O", 0.5085, 0.5221, 0.7358], ["O", 0.0217, 0.9811, 0.9677], ["O", 0.9028, 0.0373, 0.9311], ["O", 0.9971, 0.5361, 0.9616], ["O", 0.6915, 0.3499, 0.9597], ["O", 0.1981, 0.5857, 0.7263], ["P", 0.5371, 0.8715, 0.8063], ["O", 0.4957, 0.9714, 0.9638], ["O", 0.6784, 0.2219, 0.8299], ["O", 0.688, 0.7647, 0.724], ["O", 0.9473, 0.2579, 0.8514], ["O", 0.4965, 0.6011, 0.8668], ["O", 0.7991, 0.9632, 0.6722], ["Al", 0.9021, 0.6618, 0.6949], ["O", 0.8492, 0.5173, 0.6729], ["O", 0.1291, 0.323, 0.6307], ["O", 0.36, 0.0131, 0.914], ["O", 0.3373, 0.4547, 0.6712], ["Al", 0.6742, 0.4945, 0.9445], ["O", 0.6479, 0.8716, 0.6295], ["P", 0.9758, 0.9552, 0.9372], ["O", 0.2323, 0.1182, 0.8682], ["Al", 0.4759, 0.4651, 0.8893], ["O", 0.4957, 0.0891, 0.765], ["O", 0.2886, 0.2677, 0.827], ["O", 0.1614, 0.3052, 0.9584], ["Al", 0.161, 0.3111, 0.6653], ["O", 0.4708, 0.3416, 0.8637], ["O", 0.973, 0.5062, 0.6303], ["Al", 0.4585, 0.979, 0.6882], ["P", 0.3304, 0.0134, 0.6393], ["O", 0.2004, 0.8743, 0.6307], ["O", 0.1505, 0.8394, 0.9589], ["O", 0.1766, 0.0434, 0.7472], ["Al", 0.873, 0.6576, 0.7821], ["O", 0.0753, 0.2406, 0.8994], ["O", 0.4986, 0.8556, 0.9194], ["O", 0.5412, 0.0508, 0.8701], ["O", 0.5657, 0.6737, 0.6706], ["Al", 0.7219, 0.7881, 0.6874], ["P", 0.8037, 0.8289, 0.8749], ["Al", 0.4281, 0.9292, 0.8962], ["O", 0.1267, 0.5248, 0.8802], ["Al", 0.9916, 0.2286, 0.935], ["O", 0.2436, 0.8139, 0.7456], ["P", 0.9444, 0.5685, 0.8385], ["P", 0.1521, 0.6732, 0.8821], ["O", 0.4741, 0.2717, 0.7367], ["P", 0.8638, 0.3723, 0.7594], ["O", 0.721, 0.7986, 0.8449], ["O", 0.3065, 0.3018, 0.777], ["O", 0.921, 0.3245, 0.9151], ["O", 0.8872, 0.6339, 0.818], ["O", 0.0751, 0.6915, 0.8542]]}, "definitions": "The barrier for holes is the channel's valence edge less the insulator's, and that for electrons is the insulator's conduction edge less the channel's. By our own rule, the glass's valence edge passes over one filled level for every 20 anions, which in oxides usually puts it 0.2 to 0.7 eV under the highest, and with nitrogen can put it further. Its conduction edge passes over up to as many empty levels that are spread over fewer than ten atoms.", "run_times": ["r²SCAN and HSE06 on the channel's crystal (4 atoms): 11 s on 16 vCPUs (Intel Xeon).", "melt, quench and vibrations of the glass with PET-MAD, 6 runs (114 atoms): 1,860 to 2,666 s each on 4 vCPUs (AMD EPYC, Intel Xeon).", "r²SCAN relaxation of the glass in the DFT code, 6 runs (114 atoms): 264 to 468 s each on 16 vCPUs (AMD EPYC, Intel Xeon).", "levels of the glass in the DFT code, once with HSE06 and twice with dielectric-dependent PBE0, 6 runs (114 atoms): 201 to 422 s each on 16 vCPUs (AMD EPYC).", "melt and quench of the insulator on the channel with PET-MAD, 10 runs (297 atoms): 1,258 to 1,915 s each on 16 vCPUs (AMD EPYC).", "r²SCAN relaxation of the stack in the DFT code, 10 runs (387 atoms): 338 to 1,121 s each on 16 vCPUs (AMD EPYC, Intel Xeon)."]}